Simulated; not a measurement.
{"formula": "FeGeO", "space_group": "Amm2", "property": "lattice thermal conductivity", "of": {"temperature_K": 300}, "method": {"name": "harmonic phonons by finite displacements in r²SCAN", "program": "Our DFT code for the forces and phonopy 4.13 for the interpolation, with our own scripts for the force constants and sums", "known_error": "In our tests of r²SCAN, 11 of 136 crystals with a measured structure had an imaginary mode, and in 7 crystals whose lowest mode was at 20i to 73i cm⁻¹, VASP's lay within 9 cm⁻¹ of it."}, "notes": ["Its magnetic state has less symmetry than its space group, as has any distortion that comes with it, which can split modes, and where it makes two kinds of one named point, the softer is listed.", "The electrons are smeared by 0.15 eV, which weakens any anomaly that comes from the Fermi surface.", "The k-points can move a metal's low modes far: in our tests a denser mesh raised one by half in one metal, and made a large imaginary one real in another.", "Wavevectors q are in the reciprocal axes of the conventional cell.", "The remaining notes are on the crystal's structure and ground state.", "Without a U, r²SCAN can turn an insulating oxide or halide with moments into a metal.", "r²SCAN can give a metal moments that are too large, or that the real one lacks, and can choose the wrong order."], "caution": "Some of these results are doubtful; see the notes after them.", "structure": {"cell": {"a": 10.194, "b": 2.859, "c": 5.404}, "sites": [["Fe", "4c", 0.1963, 0, 0], ["Ge", "2a", 0, 0, 0.3315], ["Ge", "2b", 0.5, 0, 0.7006], ["O", "4c", 0.2894, 0, 0.6921]], "relaxed_in": "r²SCAN", "starting_structure": "a calculated one from the Alexandria database"}, "values": {"conductivity_W_per_m_K": null}, "ground_state": {"method": "r²SCAN", "program": "our DFT code", "energy_above_hull_meV_per_atom": 300, "magnetic_order": "antiferromagnetic"}, "notes_on_the_results": {"notes": ["No conductivity was calculated, since the Boltzmann equation needs every phonon to be real.", "The imaginary modes weren't calculated again with more k-points, although too few can make one where the bands are steep.", "There are imaginary modes at 10 of the 16 wavevectors that were calculated. The lowest calculated mode is 69i cm⁻¹ at q = (1/2, 1/2, 0). It has 86% of its kinetic energy on Ge and 11% on O, and moves the atoms mostly along a. Ge moves furthest. So in r²SCAN the crystal would distort at 0 K, but that functional can invent such a mode in a magnetic metal. In our test it gave a stable ferromagnet (hcp Co) a mode of about 250i cm⁻¹ in two codes, where PBEsol has a real one at 266 cm⁻¹.", "The remaining notes are on the crystal's structure and ground state.", "Against the structure on which the magnetic orders were first compared, the lowest one's relaxation strains the crystal by up to 3.9% and shifts atoms by up to 0.09 Å."]}, "run_times": {"this_property": ["Our DFT code, r²SCAN single point, 197 runs (spin-polarised): from 40 s (12 atoms, 768 k-points) to 14 min (48 atoms, 192 k-points) on 16 vCPUs, summing to 14 h.", "phonopy, phonon spectrum and thermal properties from given force constants (6 atoms): 2 s on 4 vCPUs (AMD EPYC).", "phonopy, phonon density of states from given force constants (6 atoms): 2 s on 4 vCPUs (AMD EPYC).", "Together these used 217 vCPU-hours."]}}